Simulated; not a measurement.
{"formula": "Mg2Nb2MoO8", "space_group": "C2/c", "property": "electric field gradients and quadrupole couplings", "method": {"name": "r²SCAN+U (U = 2.7 eV on Mo)", "program": "our DFT code", "known_error": "In our tests on 74 crystals, none a known magnet or with a U, 83 quadrupole couplings lay typically 10% from the measured ones, but small ones can be far off, and in four salts with nearly degenerate d orbitals Fe's Mössbauer splittings were mostly 1.6 to 3 times too large."}, "notes": ["The gradients are for atoms at rest. Vzz is the tensor's principal value of largest size. A coupling is the size of eQVzz/h, for the isotope's tabulated quadrupole moment Q (Stone, IAEA, INDC(NDS)-0833, 2021). A site's number counts its element's sites in the structure's order.", "The remaining notes are on the crystal's structure and ground state.", "In r²SCAN+U, our DFT code puts Mo₂O₃, of which our lists have no measured sample, 0.2 eV per Mo below a mixture of Mo and MoO₂, with the metal at its fitted energy. VASP, whose U acts on other orbitals, puts it 0.1 eV above. So the energy of a reaction in which trivalent Mo changes its valence is unsure by a few tenths of an eV per Mo, which can bear on the energy above the hull.", "The gap in r²SCAN+U may be too narrow, but a U on Mo or W can also open a gap in a crystal that is really a metal.", "r²SCAN+U can choose the wrong magnetic order, or give one to a crystal that really has none."], "caution": "The crystal's structure or ground state is in some doubt; see the notes after the results.", "values": {"sites": {"Mg": {"Vzz_1e21_V_per_m2": 1.77, "asymmetry": 0.73, "isotope": "25Mg", "quadrupole_coupling_size_MHz": 8.5, "highest_NQR_line_MHz": 2.35}, "Nb": {"Vzz_1e21_V_per_m2": -5.41, "asymmetry": 0.43, "isotope": "93Nb", "quadrupole_coupling_size_MHz": 41.8, "highest_NQR_line_MHz": 6.87}, "Mo": {"Vzz_1e21_V_per_m2": 1.84, "asymmetry": 0.2, "isotope": "95Mo", "quadrupole_coupling_size_MHz": 0.979, "highest_NQR_line_MHz": 0.291}, "O1": {"Vzz_1e21_V_per_m2": -4.64, "asymmetry": 0.18, "isotope": "17O", "quadrupole_coupling_size_MHz": 2.87, "highest_NQR_line_MHz": 0.855}, "O2": {"Vzz_1e21_V_per_m2": 3.87, "asymmetry": 0.55, "isotope": "17O", "quadrupole_coupling_size_MHz": 2.4, "highest_NQR_line_MHz": 0.683}, "O3": {"Vzz_1e21_V_per_m2": -2.41, "asymmetry": 0.23, "isotope": "17O", "quadrupole_coupling_size_MHz": 1.49, "highest_NQR_line_MHz": 0.443}, "O4": {"Vzz_1e21_V_per_m2": 2.04, "asymmetry": 0.65, "isotope": "17O", "quadrupole_coupling_size_MHz": 1.26, "highest_NQR_line_MHz": 0.354}}}, "structure": {"cell": {"a": 19.217, "b": 5.931, "c": 5.207, "beta": 91.16}, "sites": [["Mg", "8f", 0.2271, 0.1389, 0.2413], ["Nb", "8f", 0.1194, 0.3559, 0.7468], ["Mo", "4e", 0, 0.1373, 0.25], ["O", "8f", 0.0601, 0.1298, 0.5972], ["O", "8f", 0.0693, 0.3748, 0.0856], ["O", "8f", 0.187, 0.3975, 0.4412], ["O", "8f", 0.1922, 0.1497, 0.8779]], "relaxed_in": "r²SCAN+U (U = 2.7 eV on Mo)", "starting_structure": "a calculated one from the Alexandria database"}, "ground_state": {"method": "r²SCAN+U", "program": "our DFT code", "energy_above_hull_meV_per_atom": 86, "magnetic_order": "ferrimagnetic"}, "notes_on_the_results": {"notes": ["By Löwdin's projections, Nb's d orbitals hold 3.16 electrons, and dxy + dx²−y² − (dxz + dyz)/2 − dz² is −0.16, with z along the axis of Vzz. These counts move charge from anions to cations, so they compare only between sites with like neighbours, and to about 0.03 electron. A positive imbalance makes Vzz more positive, but uneven p orbitals, which aren't counted, often outweigh it.", "The gradients are those of the magnetic state, whose order, uneven filling of the orbitals or slight distortion can give a site a gradient or an asymmetry that the structure's symmetry forbids. Where it makes a site's atoms differ, the largest is given. Vzz runs from −5.41 to −4.34 at Nb, from +1.69 to +1.77 at Mg, from −1.23 to +1.84 at Mo, from −4.64 to −2.78 at O1, from +2.97 to +3.87 at O2, from −2.41 to −2.07 at O3 and from +1.96 to +2.04 at O4. An NQR line leaves out the hyperfine field of that order, which would split it.", "The remaining notes are on the crystal's structure and ground state.", "The lowest calculated mixture of competing phases rests on the fitted energy of Mo, with which that metal's compounds are usually off by 0.1 eV for each of its atoms, and seldom by over 0.3. Alloys and other metal-rich compounds of Mo are left out in r²SCAN+U, and one of them might lower the mixture.", "In its magnetic order, a distortion shifts atoms by up to 0.09 Å, which is averaged out in the structure that is given.", "A U works against bonds between atoms of Mo or W, and favours moments in their place. In this crystal, atoms of Mo or W have moments, and their polyhedra share edges or faces. Not all such neighbours really bond. But if these do, their moments, their couplings and the gap may be false, and a form with shorter bonds may be more stable. An oxide may also seem much more stable than it is: of 36 with such moments, the U lowered the energy above the hull in 28, and by over 100 meV per atom in 11."]}, "run_times": {"this_property": ["Our DFT code, r²SCAN+U single point with electric field gradients (26 atoms, 128 k-points, spin-polarised): 46 s on 16 vCPUs (AMD EPYC).", "Our DFT code, r²SCAN+U single point (26 atoms, 128 k-points, spin-polarised): 74 s on 16 vCPUs (AMD EPYC).", "Together these used 32 vCPU-minutes."]}}